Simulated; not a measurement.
{"formula": "Ga2GeTe", "space_group": "I-42d", "property": "shifts of the vibrations at Γ with pressure", "method": {"name": "harmonic modes at Γ, from force constants by displacements in r²SCAN+rVV10, in cells with 2% less and more volume, with the shape and atoms relaxed", "program": "The DFT code, with our own scripts for the modes and their slopes", "known_error": "In our tests on 14 insulators without moments, half of 62 measured slopes, all under 10 cm⁻¹ per GPa, were met within 0.4, and nine in ten within 1.1."}, "notes": ["A Grüneisen parameter is −d ln ν/d ln V, and a slope is that times the frequency over the bulk modulus, both at zero pressure and 0 K.", "In our tests, two codes' Grüneisen parameters differed by up to 0.15 for lines above 170 cm⁻¹, and mostly by up to 0.4 for those from 90 to 150, and none under 90 was compared. For a line near 90 cm⁻¹ that pressure softens fast, they were −5.9 and −4.4.", "Polar modes are taken at their transverse frequencies.", "The values leave out spin–orbit coupling.", "The remaining notes are on the crystal's structure and ground state.", "Without spin–orbit coupling, a narrow gap in r²SCAN+rVV10 of a compound of Sb, Te, Hg or Tl can be too wide as well as too narrow.", "With spin–orbit coupling a gap in r²SCAN+rVV10 is usually too narrow, so it needn't be nearer the real one than the gap without."], "structure": {"cell": {"a": 5.934, "c": 11.879}, "sites": [["Ga", "8d", 0.2056, 0.25, 0.125], ["Ge", "4a", 0, 0, 0], ["Te", "4b", 0, 0, 0.5]], "relaxed_in": "r²SCAN+rVV10", "starting_structure": "a calculated one from the Alexandria database"}, "values": {"highest_mode_slope_cm-1_per_GPa": 6.1, "highest_mode_gruneisen_parameter": 1.15, "least_gruneisen_parameter_of_modes_from_50_cm-1": -1.5, "modes": [{"frequency_cm-1": 59, "symmetry": "E", "allowed_in": "Raman and infrared", "gruneisen_parameter": -1.5, "slope_cm-1_per_GPa": -1.6, "kinetic_energy_and_motion": "Ga 52%, Te 37%"}, {"frequency_cm-1": 87, "symmetry": "E", "allowed_in": "Raman and infrared", "gruneisen_parameter": -0.2, "slope_cm-1_per_GPa": -0.3, "kinetic_energy_and_motion": "Ga 57%, Ge 35%"}, {"frequency_cm-1": 89, "symmetry": "B1", "allowed_in": "Raman", "gruneisen_parameter": -0.2, "slope_cm-1_per_GPa": -0.2, "kinetic_energy_and_motion": "Ga 45%, Te 41%"}, {"frequency_cm-1": 93, "symmetry": "B2", "allowed_in": "Raman and infrared", "gruneisen_parameter": -0.1, "slope_cm-1_per_GPa": -0.2, "kinetic_energy_and_motion": "Ga 45%, Ge 29%, Te 26%"}, {"frequency_cm-1": 140, "symmetry": "E", "allowed_in": "Raman and infrared", "gruneisen_parameter": 1.8, "slope_cm-1_per_GPa": 4.5, "kinetic_energy_and_motion": "Te 60%, Ge 23%, Ga 17%"}, {"frequency_cm-1": 147, "symmetry": "B1", "allowed_in": "Raman", "gruneisen_parameter": 1.8, "slope_cm-1_per_GPa": 4.9, "kinetic_energy_and_motion": "Te 59%, Ga 29%"}, {"frequency_cm-1": 160, "symmetry": "B2", "allowed_in": "Raman and infrared", "gruneisen_parameter": 1.9, "slope_cm-1_per_GPa": 5.6, "kinetic_energy_and_motion": "Ga 64%, Te 36%"}, {"frequency_cm-1": 163, "symmetry": "E", "allowed_in": "Raman and infrared", "gruneisen_parameter": 2.1, "slope_cm-1_per_GPa": 6.1, "kinetic_energy_and_motion": "Te 54%, Ga 45%"}, {"frequency_cm-1": 170, "symmetry": "A2", "allowed_in": "neither Raman nor infrared", "gruneisen_parameter": 1.12, "slope_cm-1_per_GPa": 3.4, "kinetic_energy_and_motion": "Ga 100%"}, {"frequency_cm-1": 176, "symmetry": "A1", "allowed_in": "Raman", "gruneisen_parameter": 1.22, "slope_cm-1_per_GPa": 3.9, "kinetic_energy_and_motion": "Ga 100%"}, {"frequency_cm-1": 229, "symmetry": "A2", "allowed_in": "neither Raman nor infrared", "gruneisen_parameter": 1.11, "slope_cm-1_per_GPa": 4.5, "kinetic_energy_and_motion": "Ga 100%; stretches Ga–Ge"}, {"frequency_cm-1": 231, "symmetry": "E", "allowed_in": "Raman and infrared", "gruneisen_parameter": 1.33, "slope_cm-1_per_GPa": 5.5, "kinetic_energy_and_motion": "Ge 59%, Ga 38%; stretches Ga–Ge"}, {"frequency_cm-1": 244, "symmetry": "B1", "allowed_in": "Raman", "gruneisen_parameter": 1.39, "slope_cm-1_per_GPa": 6.1, "kinetic_energy_and_motion": "Ge 73%, Ga 27%; stretches Ga–Ge"}, {"frequency_cm-1": 281, "symmetry": "E", "allowed_in": "Raman and infrared", "gruneisen_parameter": 1.2, "slope_cm-1_per_GPa": 6.1, "kinetic_energy_and_motion": "Ga 50%, Ge 49%; stretches Ga–Ge"}, {"frequency_cm-1": 296, "symmetry": "B2", "allowed_in": "Raman and infrared", "gruneisen_parameter": 1.15, "slope_cm-1_per_GPa": 6.1, "kinetic_energy_and_motion": "Ga 50%, Ge 49%; stretches Ga–Ge"}], "bulk_modulus_GPa": 56, "percent_change_of_axes_for_1_percent_of_volume": {"a": 0.34, "c": 0.32}}, "ground_state": {"method": "r²SCAN+rVV10", "program": "dft", "energy_above_hull_meV_per_atom": 0, "magnetic_order": "none"}, "notes_on_the_results": {"notes": ["A separate calculation of its harmonic spectrum, by frozen waves, found no imaginary mode at its own wavevectors."]}, "run_times": {"this_property": ["r²SCAN+rVV10 relaxation in a fixed cell, 5 runs (8 atoms, 200 k-points): from 7 s to 9 s (both of those: 2 steps) on 16 vCPUs (AMD EPYC), summing to 42 s.", "r²SCAN+rVV10 finite-difference Γ-point phonons with their ground state, 4 runs (8 atoms): from 60 s (200 k-points) to 3.2 min (800 k-points) on 16 vCPUs (AMD EPYC), summing to 9.5 min.", "Together these used 2.7 vCPU-hours."]}}